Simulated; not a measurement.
{"material": "amorphous Hf₈₈Ti₁₂ oxide", "nominal_atomic_percent": {"Hf": 29.33, "O": 66.67, "Ti": 4.0}, "how_its_cells_were_made": "The learned potential PET-MAD-S 1.6 cooled 6 melts of about 99 atoms (starting temperature 4100 to 4400 K) at 90 to 97 K/ps, with its pressure corrected to DFT's, to 45% of their starting temperature, and then to 300 K in a few ps. VASP, in r²SCAN+rVV10 without spin, then relaxed each glass's atoms and volume at 0 K. Springs kept the hot anions from pairing. So fast a quench leaves more disorder than a real glass has, and the composition may really crystallise or unmix.", "cell": "Number 1 of 6. One cell's values scatter about the glass's.", "atoms_in_the_cell": {"Hf": 29, "O": 66, "Ti": 4}, "structure": {"method": "A learned potential's quench, last relaxed in r²SCAN+rVV10 by our DFT code.", "cubic_cell_side_angstrom": 10.425, "positions_angstrom": {"Hf": [[7.17, 9.07, 4.04], [8.48, 2.27, 9.42], [4.58, 7.51, 9.53], [6.99, 9.69, 0.49], [7.05, 2.59, 4.14], [10.1, 4.27, 7.5], [2.16, 10.08, 0.45], [7.45, 7.66, 7.31], [4.85, 0.64, 2.65], [9.8, 8.16, 2.18], [0.29, 3.36, 4.43], [6.59, 0.43, 7.44], [4.42, 8.62, 6.02], [1.97, 6.49, 4.38], [4.19, 7.76, 2.7], [2.47, 0.28, 7.75], [9.46, 1.16, 1.94], [4.66, 2.23, 10.21], [10.06, 8.44, 5.43], [1.71, 6.34, 0.46], [0.98, 3.09, 0.08], [6.75, 4.64, 8.1], [4.28, 1.89, 5.6], [8.55, 5.69, 3.99], [9.68, 9.21, 9.26], [3.37, 3.65, 2.75], [3.24, 4.1, 7.82], [8.84, 5.88, 10.36], [1.88, 0.14, 4.02]], "O": [[4.39, 4.02, 5.99], [7.52, 4.12, 9.99], [9.48, 2.8, 0.69], [3.93, 0.08, 4.67], [8.74, 0.41, 10.35], [3.41, 0.6, 9.55], [1.12, 7.28, 6.13], [0.17, 4.92, 9.72], [8.53, 6.01, 8.26], [8.22, 3.42, 7.65], [2.76, 3.1, 9.48], [2.87, 8.65, 7.56], [6.25, 6.19, 9.51], [0.98, 10.26, 8.96], [1.09, 10.36, 5.96], [8.67, 0.88, 7.58], [2.1, 4.43, 1.26], [6.43, 1.57, 9.08], [1.05, 1.28, 1.08], [3.09, 6.0, 9.02], [8.73, 2.32, 5.13], [0.44, 9.27, 3.52], [5.92, 0.98, 1.0], [10.3, 6.42, 1.26], [6.54, 9.25, 6.08], [6.23, 1.97, 6.13], [2.99, 8.29, 4.41], [4.84, 6.64, 1.09], [6.41, 5.91, 6.59], [4.51, 0.17, 7.07], [4.15, 5.59, 3.52], [10.42, 2.6, 8.78], [2.82, 8.12, 0.08], [8.85, 10.05, 5.07], [3.56, 1.9, 1.55], [0.19, 1.43, 3.64], [6.45, 0.55, 3.92], [8.37, 9.82, 2.24], [3.68, 6.5, 6.06], [1.88, 4.54, 4.02], [5.05, 3.77, 8.73], [2.25, 6.98, 2.35], [5.76, 9.11, 2.34], [10.4, 6.91, 3.92], [4.98, 2.58, 3.67], [4.99, 3.84, 1.16], [7.9, 2.16, 2.49], [8.28, 7.41, 5.45], [7.46, 9.29, 8.73], [5.36, 7.88, 7.71], [2.55, 2.15, 4.11], [7.59, 5.57, 1.61], [0.39, 2.61, 6.34], [0.68, 7.39, 9.07], [8.09, 7.51, 3.04], [6.79, 4.67, 4.33], [9.55, 4.25, 3.12], [3.13, 9.81, 2.29], [8.53, 7.96, 0.18], [9.45, 8.55, 7.37], [0.36, 9.16, 0.72], [9.68, 4.88, 5.6], [1.55, 5.06, 7.28], [5.49, 7.65, 4.41], [2.9, 2.18, 7.05], [5.29, 9.14, 10.19]], "Ti": [[6.08, 5.24, 0.75], [1.87, 7.01, 7.79], [9.65, 1.08, 6.04], [5.09, 5.56, 5.2]]}}, "density": {"method": "The volume that VASP's r²SCAN+rVV10 gave after the learned potential's quench.", "known_error": "It was 4% from the measured density (root mean square) in 45 oxide glasses and dense films.", "g_per_cm3": 9.42}, "thermal_conductivity": {"method": "Calculated by the harmonic theory of Allen and Feldman, in r²SCAN+rVV10 without spin, by our plane-wave PAW DFT code. That relaxed the cell's atoms again at its volume, to 0.003 eV/Å, and found its force constants by perturbation theory, at 500 eV and Γ. They were interpolated to 4×4×4 wavevectors, with the long-ranged forces of the Born charges. A mode's diffusivity sums its couplings to the others by the heat flux, and we gave that sum's delta function a Gaussian's standard deviation of 1.2 meV, which is four spacings of the lower half of the modes. The modes have Bose–Einstein statistics, and the structure is frozen at every temperature. Anharmonicity, the long free paths of sound waves, any electrons' heat and a film's interfaces are left out.", "known_error": "It usually reads low, and it failed its check on films. For about 55 bulk oxide glasses at room temperature, it gave a median 0.8 of the measured value, and 0.65 to 1.1 for eight in ten. About a quarter of those were measured as diffusivities, which we multiplied by our own heat capacities. For 19 oxide and nitride films the median was 0.8 too, but that range was 0.5 to 1.6, and it predicted the changes between one laboratory's films no better than assuming none. In–Zn and In–Ga–Zn oxides read 0.45 to 0.75, and no oxide of Hf or Zr could be checked. Other temperatures are nearly unchecked, and the cold values can be much lower still, as Si₃N₄'s was at 100 K.", "at_300_k_w_per_m_k": 0.925, "along_x_y_and_z_at_300_k_w_per_m_k": [0.908, 0.937, 0.929], "by_temperature_w_per_m_k": {"100 K": 0.421, "150 K": 0.602, "200 K": 0.745, "250 K": 0.85, "300 K": 0.925, "400 K": 1.02, "500 K": 1.07, "600 K": 1.1}}, "dielectric_response": {"method": "Perturbation theory in r²SCAN+rVV10 by our DFT code, on a shifted 2×2×2 mesh, with the ions' part from the harmonic modes at Γ. One soft mode can dominate that part in a cell.", "known_error": "These weren't themselves checked against measurements. In 356 oxide cells both constants were a median 2% above those of a method in VASP, whose static constant erred by about 25% against measured oxides. That one was 1.6 to 1.8 times too high for five of nine films with much La or Zr, and only 0.4 to 0.6 of the four highest measured constants, those of Nb₂O₅, SrTa₂O₆, LaLuO₃ and a bismuth borate.", "electronic_dielectric_constant": 4.78, "static_dielectric_constant": 23.7, "mean_born_charges_e": {"Hf": 5.15, "O": -2.56, "Ti": 4.86}}, "run_times": ["r²SCAN+rVV10 relaxation, perturbation theory with a field and Allen–Feldman sums in our DFT code (99 atoms): 808 s on 16 vCPUs (AMD EPYC)."]}